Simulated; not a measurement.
{"formula": "Sr3Te2Se", "space_group": "P-3m1", "property": "electronic permittivity and Born charges", "method": {"name": "HSE06 perturbation theory, with the ions held, on the structure from r²SCAN+rVV10", "program": "dft", "known_error": "In our tests of HSE06 on 19 crystals without moments, the electronic permittivity was typically 2% from the measured one, and at worst 35% too low."}, "notes": ["The indices and the reflectance, at normal incidence, hold well below the gap and above the vibrations, and the polarisability is by Clausius and Mossotti's relation. A single permittivity is a mean over directions, and the single index and the reflectance follow from the mean electronic permittivity. The principal indices are listed lowest first, and the birefringence is their spread.", "Tensors have x along a and y in the plane of a and b, and a Born tensor is that of the atom at its site's listed position, with a row for each direction of the field. An element's sites are numbered in the structure's order.", "The structure's stability wasn't tested in HSE06.", "The values leave out spin–orbit coupling.", "The remaining notes are on the crystal's structure and ground state.", "The gap in r²SCAN+rVV10 is typically 20 to 30% too narrow, by our tests.", "With spin–orbit coupling a gap in r²SCAN+rVV10 is usually too narrow, so it needn't be nearer the real one than the gap without."], "caution": "Some of these results are doubtful; see the notes after them.", "structure": {"cell": {"a": 4.61, "c": 11.32}, "sites": [["Sr", "1a", 0, 0, 0], ["Sr", "2d", "1/3", "2/3", 0.3467], ["Te", "2d", "1/3", "2/3", 0.8268], ["Se", "1b", 0, 0, 0.5]], "relaxed_in": "r²SCAN+rVV10", "starting_structure": "a calculated one from the Open Quantum Materials Database"}, "values": {"electronic_permittivity": 5.13, "refractive_index": 2.27, "principal_refractive_indices": [2.262, 2.267, 2.267], "birefringence": 0.005, "reflectance_below_the_gap": 0.15, "electronic_polarisability_Å3_per_formula_unit": 28.8, "electronic_permittivity_tensor": [[5.14, 0, 0], [0, 5.14, 0], [0, 0, 5.12]], "born_charges_e": [{"site": "Sr1", "mean": 2.31, "tensor": [[2.31, 0, 0], [0, 2.31, 0], [0, 0, 2.3]]}, {"site": "Sr2", "mean": 2.39, "tensor": [[2.38, 0, 0], [0, 2.38, 0], [0, 0, 2.41]]}, {"site": "Te", "mean": -2.3, "tensor": [[-2.3, 0, 0], [0, -2.3, 0], [0, 0, -2.31]]}, {"site": "Se", "mean": -2.49, "tensor": [[-2.48, 0, 0], [0, -2.48, 0], [0, 0, -2.5]]}]}, "ground_state": {"method": "r²SCAN+rVV10", "program": "dft", "energy_above_hull_meV_per_atom": 15, "magnetic_order": "none"}, "notes_on_the_results": {"notes": ["Those differ slightly, which adds to the error of any difference between the runs, and can by itself fail a check.", "The field's k-mesh was a little too coarse. So HSE06's response is corrected by two thirds of the change that r²SCAN shows from that mesh to a converged one, since HSE06's electronic permittivity changed by about that share in our tests. Uncorrected, the mean electronic permittivity is 5.08."]}, "run_times": {"this_property": ["HSE06 single point (6 atoms, 36 k-points): 10 s on 16 vCPUs (Intel Xeon).", "HSE06 DFPT permittivity and Born charges with their ground state (6 atoms, 36 k-points): 4.0 min on 16 vCPUs (AMD EPYC).", "r²SCAN DFPT permittivity and Born charges with their ground state (6 atoms, 36 k-points): 49 s on 4 vCPUs (Intel Xeon).", "r²SCAN DFPT permittivity and Born charges with their ground state (6 atoms, 72 k-points, further k-points of its own for the field's response): 65 s on 4 vCPUs (AMD EPYC).", "Together these used 75 vCPU-minutes."]}}